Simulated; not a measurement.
{"material": "amorphous Sb₄₉Ge₁₇Te₃₄", "family": "selector and phase-change alloys", "design": {"base": "Sb", "second": "Te", "second_percent": 34, "third": "Ge", "third_percent": 17, "fourth": null, "fourth_percent": 0}, "nominal_atomic_percent": {"Ge": 17.0, "Sb": 49.0, "Te": 34.0}, "method": "One cell of this glass, which learned potentials quenched from the melt and DFT then relaxed. One cell's values scatter about the glass's. The melts were cooled under a load, which was chosen to bring six trial glasses near their measured densities. So fast a quench leaves more disorder than a real glass has, and the composition may really crystallise or unmix. The cells were relaxed in r²SCAN+rVV10 at one k-point, without spin, first by VASP and then more tightly by our DFT code, which moved this cell's atoms by up to 0.03 Å. The density, the neighbours, the spectrum and HSE06's levels are our DFT code's, of the cells as it left them. The moduli, the formation energy and any dielectric constant are VASP's, of the cells as VASP had left them. A cell counts as relaxed if no force is over 0.15 eV/Å. A learned potential proposes how the ions follow a strain or a field, and directions in which it slides are pinned. That can leave one cell's modulus a fifth too high. The moduli are Voigt's averages, an upper bound. Neighbours are counted within 0.4 Å of the sum of their covalent radii but not across four-membered rings, and their means are over the atoms. The mean bond length averages each kind of bond's median. The formation energy is from the elements' crystals and molecules, whose runs had their own cutoff and k-meshes, with no correction. The electrons' responses are plain r²SCAN's. The spectrum is our DFT code's, of independent electrons on a 2×2×2 mesh, with the empty bands raised by HSE06's shift. Tauc's line is fitted where α is 100,000 to 400,000 per cm. The index is at 1550 nm, from that spectrum alone. The index leaves out the defects' absorption, below the Tauc gap or under 0.25 eV in r²SCAN. A nearly gapless cell's index can be a fifth from the others'. In plain r²SCAN this cell's gap is 0.30 eV at Γ, but 0.15 eV on the spectrum's mesh, so a gap at Γ overstates its band gap.", "check_against_measurements": {"summary": "Against measurements on chalcogenide films and glasses, this method's mean error, and its root-mean-square error in a change, were: density 3% low and 4% (32 cases, and 1 with no value); Young's modulus 14% low and 20% (32 cases); index 7% high and 11% (18 cases); dielectric constant κ 4% high and 24% (8 cases, and 2 with no value); Tauc gap 22% low and 29% (27 cases). Over amorphous materials of all sorts, they were 1% high and 2% for 50 bond lengths, and 1% high and 13% for 53 coordination numbers. Between like materials the Tauc gap did no better than predicting no change. There were too few cases to judge dielectric constant κ. No formation energy or thermal conductivity was compared. The check didn't have our DFT code's relaxation, spectra and levels, so the errors with those are untested.", "properties": {"density": {"bar": "met", "least_change_taken_as_resolved": "10%"}, "Young's modulus": {"bar": "missed, with an error in a change of 20%, against a bar of 13% and 44% for predicting no change", "least_change_taken_as_resolved": "22%"}, "refractive index": {"bar": "missed, with an error in a change of 11%, against a bar of 3.5% and 22% for predicting no change", "least_change_taken_as_resolved": "13%"}, "mean bond length": {"bar": "missed, with an error in a change of 2.7% among films, against a bar of 2% and 22% for predicting no change", "least_change_taken_as_resolved": "4%"}, "mean coordination number": {"bar": "missed, with an error in a change of 13% (15% among films), against a bar of 10% and 69% for predicting no change", "least_change_taken_as_resolved": "17%"}}, "failed": {"Tauc gap, between like materials": "an error in a change of 29%, against a bar of 9% and 24% for predicting no change"}}, "atoms_in_the_cell": {"Ge": 17, "Sb": 48, "Te": 33}, "density_g_per_cm3": 5.947, "youngs_modulus_gpa": null, "mean_coordination": 2.98, "mean_bond_length_angstrom": 2.806, "formation_energy_ev_per_atom": 0.07, "refractive_index": 5.59, "tauc_gap_ev": 0.369, "bulk_modulus_gpa": null, "shear_modulus_gpa": null, "hse06_gap_between_levels_at_gamma_ev": 0.454, "failures": ["It gave no response to a field. As VASP had left it, its gap in r²SCAN is under 0.25 eV, which is too narrow for a finite field."], "structure_from_the_learned_potential": {"cubic_cell_side_angstrom": 14.536, "positions_angstrom": {"Ge": [[12.056, 14.185, 2.116], [1.799, 14.057, 14.379], [12.138, 0.342, 4.475], [13.271, 1.32, 0.744], [8.606, 1.423, 2.762], [8.977, 8.086, 8.554], [5.963, 13.754, 4.437], [9.521, 5.128, 4.858], [14.189, 5.623, 3.988], [6.763, 1.02, 11.568], [8.941, 9.093, 10.812], [3.746, 0.878, 13.523], [7.486, 0.866, 9.172], [2.16, 6.824, 1.768], [13.182, 12.036, 2.197], [1.048, 9.854, 8.428], [3.458, 5.64, 5.463]], "Sb": [[7.533, 6.902, 5.187], [6.832, 10.399, 2.284], [8.602, 4.905, 10.419], [5.975, 6.192, 1.57], [5.791, 10.067, 5.95], [9.976, 3.168, 6.635], [13.097, 0.238, 8.722], [10.118, 13.846, 5.812], [13.729, 4.433, 1.12], [9.513, 13.808, 1.445], [13.463, 8.221, 0.275], [3.018, 8.672, 13.155], [9.126, 12.025, 3.677], [6.457, 2.314, 1.499], [14.376, 2.926, 11.569], [11.556, 10.396, 3.522], [10.01, 2.369, 10.879], [13.077, 8.127, 8.879], [9.662, 13.769, 9.006], [12.712, 11.526, 5.961], [14.263, 14.249, 5.955], [2.073, 11.54, 0.784], [6.59, 3.681, 12.036], [10.044, 3.672, 2.617], [0.865, 3.858, 7.916], [4.242, 8.513, 1.964], [6.556, 7.575, 13.527], [4.683, 7.272, 11.288], [2.797, 11.958, 8.486], [0.919, 6.251, 14.011], [3.712, 4.454, 11.394], [11.499, 10.535, 8.362], [0.955, 12.671, 3.418], [6.21, 0.011, 14.302], [7.297, 10.392, 13.989], [7.768, 11.788, 7.817], [3.267, 1.064, 6.745], [7.018, 11.016, 10.564], [4.798, 9.877, 8.683], [2.026, 12.281, 11.24], [11.464, 6.276, 1.507], [8.168, 4.002, 14.396], [13.838, 11.182, 14.282], [9.196, 7.037, 12.525], [10.5, 2.303, 13.731], [9.39, 9.713, 6.564], [8.109, 1.26, 5.359], [10.972, 10.625, 11.729]], "Te": [[3.05, 3.444, 13.997], [13.967, 14.274, 13.176], [8.295, 7.584, 2.312], [10.831, 6.288, 8.227], [1.111, 0.812, 2.057], [1.109, 1.095, 9.631], [9.008, 13.013, 11.731], [13.871, 12.197, 9.697], [2.419, 4.619, 3.112], [0.845, 2.312, 5.376], [12.349, 3.335, 9.615], [3.664, 8.348, 4.75], [10.163, 10.029, 14.419], [2.926, 7.783, 8.35], [5.183, 12.87, 1.947], [5.612, 14.09, 7.906], [12.244, 2.958, 4.36], [0.567, 10.147, 5.713], [12.274, 7.899, 11.648], [3.994, 12.09, 5.202], [7.377, 3.274, 8.1], [0.93, 9.63, 11.533], [0.514, 6.336, 6.454], [0.21, 8.21, 2.916], [6.729, 6.844, 8.211], [4.327, 11.237, 12.973], [5.972, 4.697, 4.474], [0.905, 5.395, 10.572], [11.554, 6.788, 4.421], [4.363, 1.336, 4.168], [4.191, 0.587, 10.987], [3.717, 3.661, 7.849], [12.074, 4.611, 13.293]]}}, "structure_relaxed_by_dft": {"cubic_cell_side_angstrom": 14.663, "positions_angstrom": {"Ge": [[12.16, 14.292, 2.165], [1.8, 14.209, 14.461], [12.065, 0.205, 4.544], [13.547, 1.368, 1.072], [8.764, 1.275, 2.667], [9.089, 8.308, 8.651], [5.954, 13.858, 4.125], [9.746, 5.508, 5.929], [0.097, 4.616, 4.097], [6.557, 1.405, 11.789], [9.124, 9.315, 10.908], [3.757, 0.973, 13.712], [7.255, 1.043, 9.393], [2.034, 6.913, 1.701], [13.287, 12.119, 2.07], [1.005, 9.913, 8.599], [3.476, 5.737, 5.411]], "Sb": [[7.567, 7.082, 5.421], [6.616, 10.53, 2.252], [8.42, 5.156, 10.366], [6.151, 6.043, 1.8], [5.983, 10.478, 6.256], [9.736, 2.914, 6.906], [13.233, 0.168, 8.572], [10.004, 13.671, 5.775], [13.757, 4.166, 1.174], [9.726, 13.857, 1.252], [13.481, 8.356, 0.39], [2.91, 8.912, 13.529], [9.282, 12.059, 3.451], [6.691, 2.266, 1.313], [14.621, 2.953, 11.503], [11.739, 10.456, 3.478], [10.172, 2.489, 10.722], [13.341, 8.365, 8.658], [9.718, 14.563, 9.329], [12.938, 11.506, 5.932], [14.281, 14.138, 5.859], [1.982, 11.595, 0.61], [6.671, 4.044, 12.328], [9.812, 3.645, 3.298], [0.871, 3.832, 7.886], [4.361, 8.353, 2.039], [6.71, 7.592, 13.754], [4.619, 7.475, 11.731], [2.668, 12.055, 8.657], [0.938, 6.723, 13.951], [3.732, 4.645, 11.616], [11.645, 10.711, 8.358], [0.991, 12.657, 3.238], [6.287, 14.637, 14.24], [7.321, 10.481, 14.068], [7.974, 11.932, 7.772], [3.427, 1.012, 6.731], [7.224, 11.266, 10.606], [4.783, 10.041, 8.85], [2.115, 12.487, 11.44], [11.309, 5.627, 1.828], [8.57, 3.832, 14.462], [13.927, 11.141, 14.301], [9.229, 7.115, 12.473], [10.751, 2.107, 13.544], [9.5, 9.781, 6.54], [8.042, 1.023, 5.28], [11.245, 10.626, 11.895]], "Te": [[3.035, 3.526, 14.163], [14.09, 0.177, 13.416], [8.335, 7.64, 2.649], [10.796, 6.335, 8.285], [1.272, 0.736, 2.191], [1.083, 1.051, 9.425], [9.13, 13.261, 11.759], [13.871, 12.397, 9.804], [2.629, 4.688, 2.963], [0.853, 2.275, 5.36], [12.561, 3.379, 9.541], [3.773, 8.397, 4.768], [10.157, 10.174, 14.524], [2.929, 7.992, 8.254], [4.987, 12.913, 1.789], [5.58, 14.169, 8.068], [12.075, 2.815, 4.795], [0.651, 10.08, 5.889], [12.495, 7.955, 11.364], [4.115, 12.4, 5.407], [7.106, 3.309, 8.072], [0.997, 9.867, 11.697], [0.561, 6.179, 6.248], [0.099, 8.168, 2.937], [6.791, 7.076, 8.719], [4.533, 11.558, 12.696], [6.137, 4.814, 4.56], [1.085, 5.443, 10.508], [11.78, 6.525, 4.513], [4.511, 1.443, 4.141], [4.029, 0.995, 11.15], [3.751, 3.611, 7.871], [12.399, 4.397, 13.296]]}}, "structure_as_vasp_had_left_it": {"cubic_cell_side_angstrom": 14.67, "positions_angstrom": {"Ge": [[12.165, 14.287, 2.155], [1.804, 14.205, 14.477], [12.062, 0.199, 4.537], [13.549, 1.363, 1.063], [8.77, 1.271, 2.659], [9.095, 8.332, 8.664], [5.955, 13.876, 4.134], [9.759, 5.523, 5.946], [0.094, 4.639, 4.101], [6.569, 1.383, 11.794], [9.122, 9.326, 10.93], [3.76, 0.959, 13.721], [7.259, 1.045, 9.388], [2.04, 6.913, 1.705], [13.292, 12.109, 2.066], [1.013, 9.935, 8.597], [3.49, 5.736, 5.423]], "Sb": [[7.573, 7.1, 5.443], [6.635, 10.528, 2.274], [8.433, 5.152, 10.364], [6.16, 6.046, 1.799], [5.991, 10.487, 6.238], [9.757, 2.918, 6.901], [13.229, 0.182, 8.584], [10.0, 13.668, 5.778], [13.765, 4.171, 1.174], [9.729, 13.86, 1.225], [13.48, 8.344, 0.38], [2.905, 8.901, 13.539], [9.282, 12.062, 3.434], [6.68, 2.264, 1.319], [14.615, 2.958, 11.517], [11.736, 10.442, 3.475], [10.176, 2.491, 10.721], [13.355, 8.371, 8.664], [9.724, 14.562, 9.32], [12.936, 11.514, 5.93], [14.283, 14.151, 5.865], [1.993, 11.582, 0.617], [6.67, 4.033, 12.323], [9.802, 3.654, 3.293], [0.867, 3.843, 7.903], [4.364, 8.363, 2.041], [6.72, 7.581, 13.768], [4.625, 7.465, 11.737], [2.687, 12.079, 8.653], [0.938, 6.698, 13.961], [3.735, 4.629, 11.621], [11.655, 10.726, 8.373], [0.987, 12.654, 3.251], [6.292, 14.626, 14.258], [7.324, 10.484, 14.084], [7.97, 11.949, 7.781], [3.414, 1.026, 6.728], [7.207, 11.276, 10.625], [4.798, 10.049, 8.847], [2.121, 12.49, 11.446], [11.313, 5.644, 1.827], [8.567, 3.831, 14.47], [13.94, 11.135, 14.297], [9.25, 7.111, 12.488], [10.757, 2.098, 13.551], [9.506, 9.799, 6.541], [8.043, 1.028, 5.282], [11.251, 10.655, 11.901]], "Te": [[3.038, 3.515, 14.175], [14.103, 0.167, 13.414], [8.345, 7.654, 2.658], [10.807, 6.353, 8.308], [1.267, 0.733, 2.196], [1.085, 1.063, 9.433], [9.129, 13.281, 11.77], [13.884, 12.412, 9.816], [2.634, 4.683, 2.968], [0.84, 2.284, 5.366], [12.567, 3.387, 9.531], [3.775, 8.408, 4.776], [10.168, 10.174, 14.535], [2.934, 7.999, 8.256], [4.994, 12.915, 1.796], [5.585, 14.183, 8.047], [12.078, 2.818, 4.778], [0.653, 10.091, 5.876], [12.493, 7.972, 11.38], [4.103, 12.408, 5.401], [7.117, 3.318, 8.068], [0.999, 9.864, 11.693], [0.564, 6.197, 6.261], [0.096, 8.173, 2.936], [6.797, 7.088, 8.721], [4.541, 11.549, 12.718], [6.146, 4.821, 4.576], [1.079, 5.45, 10.517], [11.796, 6.53, 4.521], [4.506, 1.455, 4.133], [4.034, 0.973, 11.155], [3.758, 3.624, 7.877], [12.388, 4.408, 13.304]]}}, "notes_on_the_results": {"why_null": "Values of youngs_modulus_gpa, bulk_modulus_gpa and shear_modulus_gpa that aren't known to be sound are left out."}, "run_times": ["melt and quench on a learned NEP in LAMMPS, and an anneal on PET-MAD-S 1.6, 6 runs (98 to 102 atoms): 946 to 1,242 s each on 4 vCPUs (AMD EPYC, Intel Xeon).", "r²SCAN+rVV10 relaxation in our DFT code, 5 runs (98 to 102 atoms): 65 to 108 s each on 8 vCPUs (AMD EPYC).", "r²SCAN optical spectrum and HSE06 levels in our DFT code, 5 runs (98 to 102 atoms): 144 to 219 s each on 16 vCPUs (AMD EPYC, Intel Xeon)."]}